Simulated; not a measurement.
{"formula": "TiCo4In", "space_group": "F-43m", "property": "magnetic moments under pressure", "method": {"name": "r²SCAN, from cells of slightly less and more volume with the shape and atoms relaxed, at 0 K", "program": "dft", "known_error": "In our tests of r²SCAN on three strongly magnetic metals, the net moment's fall with pressure was within 12% of the measured one in two of them, but three times too small in YFe₂, and in 29 crystals whose d ln m/d ln V was 1 or more, another meta-GGA found no magnetic order in half, and typically differed by a factor of two in the rest."}, "notes": ["The remaining notes are on the crystal's structure and ground state.", "r²SCAN puts the magnetic metals Cr, Fe and Co too low in energy beside many of their compounds, so one that has been made can seem unstable, most of all where that element is among its competing phases.", "r²SCAN can give a metal moments that are too large, or that the real one lacks, and can choose the wrong order."], "caution": "Some of these results are doubtful; see the notes after them.", "structure": {"cell": {"a": 6.814}, "sites": [["Ti", "4a", 0, 0, 0], ["Co", "16e", 0.6259, 0.6259, 0.6259], ["In", "4c", 0.25, 0.25, 0.25]], "relaxed_in": "r²SCAN", "starting_structure": "a calculated one from the Alexandria database"}, "values": {"log_moment_slope_with_log_volume": 1.25, "hydrostatic_bulk_modulus_GPa": 151}, "ground_state": {"method": "r²SCAN", "program": "dft", "energy_above_hull_meV_per_atom": 61, "magnetic_order": "ferrimagnetic"}, "notes_on_the_results": {"notes": ["With 2% less and more volume (steps of 0.02 in ln V), and the shape and atoms relaxed, in the same magnetic order, the pressure changes by +3.04 and −2.99 GPa, which is a bulk modulus of 151 GPa.", "The integral of the spin density's size, which is 1.48 μB per atom, changes by −2.91% when squeezed and by +2.10% when stretched, so d ln m/d ln V is 1.25. The net moment changes by −0.284 and +0.186 μB per formula unit.", "Its elastic constants didn't settle whether the structure is mechanically stable, and these results are for it with its symmetry kept."]}, "run_times": {"this_property": ["r²SCAN relaxation in a fixed cell, 3 runs (6 atoms, 10×10×10 k-mesh, spin-polarised): from 10 s to 15 s (both of those: 3 steps) on 16 vCPUs (Intel Xeon), summing to 40 s."]}}